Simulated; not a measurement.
{"formula": "C26H24Br2CuN4O8", "space_group": "P-1", "property": "band gap", "method": {"name": "HSE06, without phonons or spin–orbit coupling", "program": "dft", "known_error": "In our tests on nine magnetic oxides of copper, HSE06's gap was always wider than the measured one, by 1.4 eV on average."}, "notes": ["The least direct gap is taken within one spin.", "Excitations within a partly filled d shell can absorb light far below this gap.", "Coordinates of k are in the reciprocal axes of the conventional cell.", "The remaining notes are on the crystal's structure and ground state.", "r²SCAN binds monovalent Cu in oxides too weakly against divalent Cu and the metal, by about 0.1 eV for each Cu atom in our test against measurement. So it makes Cu₂O unstable against CuO and Cu, though the real one is stable.", "r²SCAN+rVV10 can choose the wrong magnetic order, or give one to a crystal that really has none."], "caution": "The crystal's structure or ground state is in some doubt; see the notes after the results.", "structure": {"cell": {"a": 7.688, "b": 9.533, "c": 9.8, "alpha": 75.01, "beta": 74.37, "gamma": 84.12}, "sites": [["N", "2i", 0.0005, 0.0818, 0.7925], ["N", "2i", 0.3391, 0.8528, 0.5671], ["H", "2i", 0.0101, 0.7573, 0.6081], ["H", "2i", 0.0654, 0.4978, 0.8067], ["H", "2i", 0.1285, 0.6387, 0.2765], ["H", "2i", 0.256, 0.2725, 0.4774], ["H", "2i", 0.2536, 0.164, 0.7402], ["H", "2i", 0.2542, 0.9927, 0.1704], ["H", "2i", 0.2444, 0.7932, 0.6493], ["H", "2i", 0.2629, 0.8381, 0.9053], ["H", "2i", 0.405, 0.9571, 0.854], ["H", "2i", 0.3916, 0.2278, 0.0558], ["H", "2i", 0.436, 0.8944, 0.5979], ["H", "2i", 0.4161, 0.6389, 0.8571], ["Cu", "1a", 0, 0, 0], ["C", "2i", 0.0093, 0.8027, 0.4949], ["C", "2i", 0.0294, 0.263, 0.0869], ["C", "2i", 0.0769, 0.4721, 0.1818], ["C", "2i", 0.1408, 0.1547, 0.697], ["C", "2i", 0.1404, 0.2145, 0.5522], ["C", "2i", 0.144, 0.9346, 0.2521], ["C", "2i", 0.1502, 0.3549, 0.1213], ["C", "2i", 0.1547, 0.8789, 0.3955], ["C", "2i", 0.1842, 0.5482, 0.2292], ["C", "2i", 0.3194, 0.9114, 0.4331], ["C", "2i", 0.3332, 0.3165, 0.1055], ["C", "2i", 0.3645, 0.5041, 0.217], ["C", "2i", 0.4417, 0.3902, 0.1545], ["O", "2i", 0.1042, 0.1817, 0.0015], ["O", "2i", 0.1363, 0.7328, 0.851], ["O", "2i", 0.3133, 0.9105, 0.9384], ["O", "2i", 0.4318, 0.9945, 0.3397], ["Br", "2i", 0.4896, 0.3983, 0.7106]], "relaxed_in": "r²SCAN+rVV10", "starting_structure": "a measured one from the Crystallography Open Database"}, "values": {"band_gap_eV": 3.64, "gap_type": "indirect, but nearly direct", "valence_top_at": "zone-boundary point k = (0, 0.5, 0)", "conduction_bottom_at": "Γ", "least_direct_gap_eV": 3.65, "least_direct_gap_at": "Γ", "sizes_of_the_largest_moments_within_atomic_spheres_μB": {"Cu": 0.74}}, "ground_state": {"method": "r²SCAN+rVV10", "program": "dft", "energy_above_hull_meV_per_atom": 226, "band_gap_eV": 1.86, "magnetic_order": "ferromagnetic", "kind_of_order_is_decided_in_this_method": false}, "notes_on_the_results": {"notes": ["Both edges belong to the majority spin.", "The remaining notes are on the crystal's structure and ground state.", "The magnetic order is undecided, since the lowest states are too close to rank with confidence. The spins lie 7.7 Å or more apart and hardly couple, so they would be paramagnetic at all but the lowest temperatures."]}, "run_times": {"this_property": ["HSE06 single point with band energies (65 atoms, 12 k-points, bands at 8 k-points, spin-polarised): 1.8 min on 32 vCPUs (Intel Xeon)."]}}